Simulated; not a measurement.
{"formula": "TiRhIr2Al4", "space_group": "R-3m", "property": "Bader charges", "method": {"name": "r²SCAN, with Bader's analysis of the density", "program": "our DFT code", "known_error": "In our tests on over 100 crystals, our DFT code's and VASP's mean charges of an element differed by 0.01 e in the median, and by about 0.3 e at most, in perchlorates, where our DFT code's match a calculation with all the electrons."}, "notes": ["Sites are numbered by element in the order of the structure's list, and are given only where an element's atoms differ by 0.05 e or more.", "A Bader charge is not an oxidation state: in a salt it's usually smaller, and in an alloy it also counts how the atoms share the space.", "Our own script averages the atoms' charges, and gives any maximum of the density on a bond between two like atoms of a non-metal or metalloid to those atoms.", "Electrons between the atoms, as in an electride, count as an atom's unless the density has a maximum there.", "The values leave out spin–orbit coupling.", "The remaining notes are on the crystal's structure and ground state.", "r²SCAN can give a metal moments that are too large, or that the real one lacks, and can choose the wrong order."], "caution": "The crystal's structure or ground state is in some doubt; see the notes after the results.", "values": {"mean_charges_e": {"Ti": 1.07, "Rh": -1.79, "Ir": -3.6, "Al": 1.98}, "charges_of_unlike_sites_e": {"Al1": 2.05, "Al2": 1.91}, "mean_basin_volumes_Å3": {"Ti": 10.7, "Rh": 20.5, "Ir": 29.0, "Al": 5.5}}, "structure": {"cell": {"a": 4.274, "c": 21.148}, "sites": [["Ti", "3a", 0, 0, 0], ["Rh", "3b", 0, 0, 0.5], ["Ir", "6c", 0, 0, 0.2522], ["Al", "6c", 0, 0, 0.1294], ["Al", "6c", 0, 0, 0.3797]], "relaxed_in": "r²SCAN", "starting_structure": "a calculated one from the Alexandria database"}, "ground_state": {"method": "r²SCAN", "program": "our DFT code", "energy_above_hull_meV_per_atom": 94, "magnetic_order": "antiferromagnetic", "kind_of_order_is_decided_in_this_method": false}, "notes_on_the_results": {"notes": ["The remaining notes are on the crystal's structure and ground state.", "The magnetic order is undecided, since the lowest states are too close to rank with confidence.", "In its magnetic order, a distortion strains the crystal by up to 1.2% and shifts atoms by up to 0.02 Å, which is averaged out in the structure that is given."]}, "run_times": {"this_property": ["Our DFT code, r²SCAN single point with Bader charges (16 atoms, 432 k-points, spin-polarised): 43 s on 16 vCPUs (AMD EPYC)."]}}